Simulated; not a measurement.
{"formula": "BeGeN2", "space_group": "Pna2_1", "property": "point defect", "of": {"defect": "Sb on Ge's site"}, "method": {"name": "r²SCAN supercell at one k-point, searched from several starting structures in PBEsol, relaxed in VASP, given its energies by single points in our DFT code, corrected for its size, and set against HSE06's band edges", "program": "VASP 6.6.1 for the supercells' structures, with our DFT code for their energies, our DFT code for the band edges and the permittivity, and pydefect 0.10.1 for the correction", "known_error": "Twenty donors' levels were 0.15 eV from measured ones on average, but the seven deeper than 0.1 eV were 0.4 off and the worst 1.4; formation energies were 0.5 eV off for Schottky and Frenkel pairs, nearly all in halides, and a like calculation of neutral oxygen vacancies was 0.8 eV off. All those tests but the oxygen vacancies' had VASP's energies for the supercells, and not our DFT code's. The cells weren't relaxed again in our DFT code, which would usually change the energies only slightly. A capture's relaxation and emission peak are more sensitive to that."}, "notes": ["Charges from +1 to −1 were calculated, in a supercell of 128 atoms whose images lie 11.3 Å apart. There, at one mean-value k-point, away from Γ, VASP relaxed nine defect structures with PBEsol, and then, with r²SCAN, the best at each charge that the defect held. A relaxation stops, often at its first step in the second functional, once it is predicted to gain under 4 meV more in the first or 8 meV in the second, and that gain is counted. One that runs out of steps may have up to 50 meV left. The size correction (after Kumagai and Oba) uses a static permittivity of 8.6 to 9.8 by axis.", "The remaining notes are on the crystal's structure and ground state.", "The gap in r²SCAN is typically 20 to 30% too narrow, by our tests."], "caution": "Some of these results are doubtful; see the notes after them.", "structure": {"cell": {"a": 5.144, "b": 5.906, "c": 4.838}, "sites": [["Be", "4a", 0.0803, 0.1251, 0], ["Ge", "4a", 0.09, 0.6246, -0.0002], ["N", "4a", 0.0739, 0.1171, 0.366], ["N", "4a", 0.0892, 0.6326, 0.3856]], "relaxed_in": "r²SCAN", "starting_structure": "a calculated one from the Materials Project"}, "values": {"host_band_gap_eV": 5.03, "stable_charges": [1, -1], "further_charges_may_be_stable": true, "transition_levels": [{"charges": "+1/-1", "above_valence_band_eV": 3.74, "below_conduction_band_eV": 1.29}], "formation_energy_with_fermi_level_at_valence_band_top_eV": {"+1": 0.58, "0": 4.37, "-1": 8.06}, "formation_energy_with_fermi_level_in_mid_gap_eV": 3.09, "growth_for_these_energies": {"chemical_potentials_from_elements_at_0_K_eV": {"Sb": 0.0, "Ge": 0.0}, "in_equilibrium_with": ["elemental Ge", "elemental Sb", "solid Be₃N₂ from the Materials Project"]}, "capture_of_a_carrier": {"charge_before": -1, "captures": "hole", "zero_phonon_line_eV": 3.69, "relaxation_energy_eV": 1.28, "mean_phonon_energy_meV": 60, "huang_rhys_factor": 21.5, "classical_barrier_to_nonradiative_capture_eV": 1.13, "emission_peak_if_radiative_eV": 2.41, "emission_width_at_300_K_eV": 0.72}}, "ground_state": {"method": "r²SCAN", "program": "our DFT code", "energy_above_hull_meV_per_atom": 0, "magnetic_order": "none"}, "notes_on_the_results": {"notes": ["Aligned by the mean electrostatic potential, HSE06's valence-band top lies 0.60 eV below r²SCAN's, and its conduction-band bottom 0.24 eV above r²SCAN's, whose gap is 4.18 eV with the supercell's settings. Unless it is said below, a deep level stays put while those edges move, so its depth changes by that edge's shift.", "The formation energies and levels are from single points in our DFT code with r²SCAN, at the same k-point, on the structures that VASP relaxed: the perfect cell's and the defect's at charges of +1, 0 and −1. The elements' energies are our DFT code's too, as the chemical potentials are. The structures, the spins, the orbitals that decide which states count and the relaxation that follows a capture are VASP's. So are r²SCAN's own gap and band edges above.", "The level (+1/−1) takes more than one electron at once, but there the charge 0 lies 0.05 eV higher, so near that a negative U isn't shown.", "At a charge of +1, it has 4 N at 1.97 Å, where Ge had 4 N at 1.86 Å. At a charge of −1, it has 3 N at 2.06 Å, where Ge had 4 N at 1.86 Å (of which 1 N is now 2.55 Å away), and one N atom has moved 0.8 Å away from the defect's site.", "By these energies the crystal can't form from N₂ at 1000 K and 1 bar (−1.03 eV for N), so the growth that needs the least of that gas is taken, whether or not it is the best.", "At a charge of −1 the defect can capture a hole from the valence-band top, which frees 3.69 eV. The atoms then move, by 3.0 amu^½ Å in mass-weighted distance, and give 1.28 eV to phonons, so the emission peaks at 2.41 eV. Of that relaxation, 0.17 eV is the correction for the cell's size, mostly for the ions' polarisation beyond it. The motion and its forces are only those within the cell. By the forces that set off that motion, the phonons' mean energy is 60 meV, and so the Huang–Rhys factor is 22. That makes the band 0.65 eV wide at half its height in the cold, and 0.72 eV at 300 K. The two states' parabolas cross 1.1 eV up, which is the classical barrier to capture without light. Any error in HSE06's gap passes into these energies. This capture is at the level (0/−1), 3.69 eV above the valence-band top and 1.34 eV below the conduction-band bottom. That isn't among the levels above, since the state at a charge of 0 misses being stable by 0.05 eV where it comes nearest. In that state, with one unpaired electron and 79% of the atoms' spin on three N and one Sb, it has 4 N at 2.05 to 2.12 Å, where Ge had 4 N at 1.86 Å. Stiff modes rule the phonons' mean energy, so the Huang–Rhys factor is a lower bound. In our tests in GaN, this method's emission peaks were 0.15 to 0.9 eV too low.", "Only the nearest neighbours are listed, so longer bonds may be left out. HSE06 often makes so wide a gap too narrow, by a few tenths of an eV or, in the widest, by over 2 eV, so levels may lie further from one edge or both than is given, and one just inside the true gap may be missed. The edges' error also passes into the formation energies of charged states, and of those with a shallow or localised carrier."]}, "run_times": {"this_property": ["Our DFT code, r²SCAN single point, 5 runs: from 6 s (16 atoms, 72 k-points) to 2.5 min (128 atoms, 1 k-point, spin-polarised) on 4 vCPUs, summing to 7.2 min.", "Our DFT code, HSE06 single point (16 atoms, 36 k-points): 20 s on 16 vCPUs (AMD EPYC).", "Our DFT code, r²SCAN single point with band energies (16 atoms, 128 k-points, bands at 4 k-points): 9 s on 4 vCPUs (AMD EPYC).", "Our DFT code, r²SCAN DFPT Γ-point phonons, permittivity and Born charges with their ground state (16 atoms, 72 k-points, further k-points of its own for the field's response): 29 s on 16 vCPUs (AMD EPYC).", "pydefect, finite-size charge corrections, 9 runs: 2 to 3 s each on 4 vCPUs (AMD EPYC), summing to 21 s.", "Its runs, timed or not, include those on the perfect crystal, and any on an element, but not those behind its hull of competing phases."]}}